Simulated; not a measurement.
{"film": "amorphous Ga₂O₃", "defect": "an oxygen vacancy", "series": "Oxygen vacancies in amorphous Ga₂O₃, from site to site", "method": "Plane-wave PAW DFT in our DFT code, at the one k-point (¼, ¼, ¼) and at the film's own fixed lattice. r²SCAN found the structures, with the middle of a smooth cutoff at 330 eV in the searches and then at 540 eV. HSE06, DD-PBE0 and HISS are single points at those structures, at 510 eV. DD-PBE0 has 1/ε∞ = 0.307 of exact exchange, by the film's calculated ε∞, and HISS is a double range-separated hybrid. An even number of electrons was relaxed without spin, and then tested for a lower magnetic state in r²SCAN, but in the hybrids only at saddles with a narrow gap. \"HSE06, relaxed\" is no single point, but has each structure converged again in HSE06. At each charge DFT relaxed starting structures about the site, and for a full shell that stayed there a learned potential proposed more. The lowest form at the site was taken, which needn't be the lowest in the cell. Where hops were searched, it then settled, step by step, into any lower minimum that it reaches with its electrons kept, either over less than 0.2 eV or, if that minimum is no hop away, by a way no higher than its lowest hop. Values are for the settled form unless they say otherwise. A vacancy lies at that O site of the perfect film which is left over when all O are matched to those by the least movement, so it can move while trapped electrons stay on some of the same metals. An ionised one often settles at another site, and its main level then includes that move. Annealing, which wasn't done, would let an ionised one find lower sites and the glass close up further about it, and so raise its levels. A formation energy has the Fermi level at the conduction edge, counts O from ½O₂ and H from ½H₂ at rest, and has Kumagai and Oba's correction for a charge's images. A level (q/q′) is the Fermi level at which those charges tie. Levels are counted from the same method's conduction edge in the perfect cell, with its atoms at rest, so a negative one is in the gap and a positive one in the band. That edge is at Γ, from a 2×2×2 mesh. Electrons that spread over more than a quarter of the atoms are the band's, and give no value. Atoms' shares and charges, lengths and harmonic wavenumbers are r²SCAN's. A free energy adds the ideal gas and three modes for each atom that comes or goes, and no other change in the film's vibrations or edges. To see whether the glass itself had relaxed, each full shell's form was undone, with any missing O put back in the best of up to 25 holes. A form one hop away wasn't, and may include such a gain. It's the end of one of the lowest few hops, and others may end lower. In, Ga and Zn count as bonded to O within 2.65, 2.35 and 2.5 Å, and to H within 2.45, 2.2 and 2.25. A bond to O is broken or made if it passes that by 0.15 Å on both sides. Coordinates are in Å from the O, the vacant site, the H or the middle of two H.", "film's_making": "The film is modelled by 8 cubic, periodic and stoichiometric cells of 180 atoms, with no surface and no hydrogen of their own. A learned potential cooled each from a melt, at 10 K/ps from 1,900 to 700 K, at no pressure. r²SCAN relaxed the cells to zero pressure, though a cube keeps a shear stress of about 1 GPa, and aged them: it put a vacancy (neutral, and +2) or a proton at each O, or a hydride beside each metal atom, relaxed, undid that and relaxed again, and kept any form that was over 0.04 eV lower with no O–O or metal–metal bond. A wider search can still find lower ones. A sputtered or ALD film isn't made so, and its structure may differ.", "known_errors": "At 34 sites r²SCAN's search was repeated with twice the effort and another seed. Of their 60 forms, 49 kept their energy within 0.05 eV. Seven came out lower, by up to 0.4 eV (about 30% of r²SCAN's gap), and four higher, by up to 0.75. Forms in five compositions were relaxed again in cells eight times as large, in r²SCAN at the lower cutoff and with no new search. Some bare vacancies then gave their electrons to the band, and fell by 0.4 to 1.5 eV (30% of r²SCAN's gap or more), so the small cell can hold forms that a film wouldn't. They were all three neutral ones whose filled level lay within 0.3 eV of the conduction edge, three of 13 from there to 0.7, and seven of nine at +1 within 0.6, but none of 13 deeper forms. With electrons kept at the defect, 39 levels moved by 0.05 eV (root mean square; 4% of that gap), and 81 formation energies by 0.06, but 20 others, in which more than five atoms move over 0.5 Å, by 0.18 (15%). At the same structures, 16 r²SCAN levels differed in VASP by 0.04 eV, and 40 formation energies by 0.07 (root mean squares; 3 and 5% of the gap). From each method's conduction edge, 29 levels lay on average 0.57 eV higher in r²SCAN than in the RPA with G₀W₀'s edge, and 0.40 higher in HSE06 (19 and 14% of G₀W₀'s gap). DD-PBE0's and HISS's differed from the RPA's by 2 and 5% of it (root mean squares), though their gaps are 17% wider. Where the ionised vacancy barely stays at its site, how far it settles depends on the search. ", "lab_check": "We found no measured thermodynamic level or formation energy of this defect in an amorphous film, so those and their trends with composition are unchecked. In crystalline ZnO, each method makes the vacancy deep, with no stable +1 charge, as is observed. Its filled level's depth there was 32% (1.0 eV) less than its absorption peak's energy in HSE06, which misses our bar of 0.8 eV, and 9 to 11% less in DD-PBE0 and HISS. With no bar set, 53 neutral vacancies' filled levels in amorphous InGaZnO₄ were compared with the mean optical depths of states in two sorts of transistor, which were put down to vacancies only by comparison with DFT. On average HSE06's were 17 and 31% too shallow, DD-PBE0's 36 and 13% too deep, and HISS's within 15%. HSE06's gap of amorphous InGaZnO₄ is 21% under measured ones, and DD-PBE0's and HISS's are 8 to 9% over.", "cell": {"atoms": "Ga72 O108", "side_Å": 12.88, "film's_density_g/cm³": 5.26}, "site": "cell 2, site 154 (Ga3), an O that was chosen at random, apart from its cell's others", "that_O_in_the_perfect_film": {"its_metals_(and_how_many_O_each_has)": "Ga at 1.85 Å (5 O), Ga at 1.85 Å (5 O), Ga at 1.96 Å (5 O)", "Bader_charge_e": -1.33, "electron's_potential_energy_over_the_mean_at_O_eV": 0.39, "atoms_within_3.5_Å_xyz": "O 0.00 0.00 0.00; Ga -0.33 1.22 -1.35; Ga 0.34 -0.10 1.82; Ga -1.52 -1.25 0.01; O -1.75 -0.36 -1.67; O -0.77 -1.66 1.68; O 0.75 2.66 -0.64; O 1.78 1.17 1.94; O -1.09 0.93 2.51; O 0.68 0.92 -2.96; Ga 1.83 2.61 0.84; O -1.39 -2.83 -1.00; O -1.96 2.22 -1.52; O 1.82 -1.25 2.57"}, "cell's_gap_eV": {"r²SCAN": 2.5, "HSE06": 3.67, "DD-PBE0": 4.98, "HISS": 4.73, "HSE06, relaxed": 3.7}, "calculated_static_permittivity_in_the_correction": 11.1, "charges": [{"charge": "+2", "starting_structures": "27, of which 1 went to another place or bonding", "film's_change": {"furthest_move": "O by 1.27 Å", "move_over_0.5_Å": "4 O and 2 Ga", "bonds_broken": "1 Ga–O", "bonds_made": "3 Ga–O"}, "atoms_within_3.5_Å_xyz": "O -1.46 -0.08 -1.39; Ga -1.91 -0.98 0.21; O -0.82 -1.15 1.73; Ga -0.39 1.49 -1.72; O 1.70 1.06 1.78; Ga 0.38 -0.01 2.66; O 0.65 2.59 -0.63; O -1.41 -2.61 -0.81; Ga 1.85 2.59 0.77; O 0.78 0.92 -3.07; O -0.92 1.48 2.82; O -3.15 0.53 0.92; O 1.87 -1.26 2.65; O -2.10 2.35 -1.52", "formation_energy_eV": {"r²SCAN": 4.61, "HSE06": 4.98, "DD-PBE0": 6.15, "HISS": 6.18, "HSE06, relaxed": 5.04}, "of_which_the_images'_correction_in_r²SCAN_eV": 0.49, "a_lower_form_one_hop_away": {"hop": "the vacancy moves", "barrier_in_r²SCAN_eV": 0.58, "formation_energy_eV": {"r²SCAN": 4.5, "HSE06": 4.84, "DD-PBE0": 6.02, "HISS": 5.97, "HSE06, relaxed": 4.88}}}, {"charge": "+1", "starting_structures": "4, of which 3 gave electrons to the conduction band", "trapped_electrons": {"of_the_highest_filled_level": "Ga with 4 O has 23% (and gains 0.32 e), Ga with 4 O has 22% (and gains 0.32 e)", "closest_of_those_metals": "Ga–Ga at 3.40 Å, against 3.49 in the perfect film"}, "film's_change": {"furthest_move": "O by 0.68 Å", "move_over_0.5_Å": "2 O and 1 Ga", "bonds_made": "1 Ga–O"}, "trapped_electrons'_Kohn–Sham_level_eV": {"r²SCAN": -1.04, "HSE06": -1.59, "DD-PBE0": -2.69, "HISS": -2.12, "HSE06, relaxed": -1.64}, "formation_energy_eV": {"r²SCAN": 4.86, "HSE06": 5.02, "DD-PBE0": 5.67, "HISS": 5.85, "HSE06, relaxed": 5.05}, "of_which_the_images'_correction_in_r²SCAN_eV": 0.15}, {"charge": "0", "starting_structures": "25, of which 1 gave electrons to the conduction band", "trapped_electrons": {"of_the_highest_filled_level": "Ga with 3 O has 25% (and gains 0.74 e), Ga with 4 O has 19% (and gains 0.52 e)", "closest_of_those_metals": "Ga–Ga at 2.52 Å, against 3.49 in the perfect film"}, "film's_change": {"furthest_move": "Ga by 0.84 Å", "move_over_0.5_Å": "2 Ga and 3 O", "bonds_broken": "1 Ga–O", "bonds_made": "1 Ga–O"}, "atoms_within_3.5_Å_xyz": "Ga -0.01 0.40 1.20; Ga -0.31 1.24 -1.15; O -0.84 -1.34 1.45; O -1.73 -0.35 -1.54; Ga -2.09 -1.21 0.08; O 1.71 1.04 1.75; O 0.85 2.77 -0.67; O -1.07 1.16 2.54; O 0.64 0.95 -2.86; O -1.96 2.24 -1.51; Ga 1.90 2.62 0.82; O -1.57 -2.81 -0.91; O -3.30 0.42 0.82", "trapped_electrons'_Kohn–Sham_level_eV": {"r²SCAN": -1.87, "HSE06": -2.62, "DD-PBE0": -3.77, "HISS": -3.29, "HSE06, relaxed": -2.64}, "formation_energy_eV": {"r²SCAN": 3.83, "HSE06": 3.64, "DD-PBE0": 3.74, "HISS": 4.0, "HSE06, relaxed": 3.65}, "a_lower_form_one_hop_away": {"hop": "the vacancy moves", "barrier_in_r²SCAN_eV": 1.97, "formation_energy_eV": {"r²SCAN": 3.55, "HSE06": 3.41, "DD-PBE0": 3.56, "HISS": 3.93, "HSE06, relaxed": 3.41}}}], "level_(+2/0)_from_the_conduction_edge_eV": {"r²SCAN": -0.39, "HSE06": -0.67, "DD-PBE0": -1.2, "HISS": -1.09, "HSE06, relaxed": -0.69}, "that_level_with_the_lower_forms_one_hop_away_eV": {"r²SCAN": -0.48, "HSE06": -0.71, "DD-PBE0": -1.23, "HISS": -1.02, "HSE06, relaxed": -0.73}, "stable_charge_at_the_conduction_edge,_before_any_hop": {"r²SCAN": "0", "HSE06": "0", "DD-PBE0": "0", "HISS": "0", "HSE06, relaxed": "0"}, "those_methods_agree_on_it": true, "levels_with_every_charge_at_the_chosen_site_eV": {"(+2/+1)": {"r²SCAN": 0.25, "HSE06": 0.04, "DD-PBE0": -0.47, "HISS": -0.33, "HSE06, relaxed": 0.01}, "(+1/0)": {"r²SCAN": -1.03, "HSE06": -1.37, "DD-PBE0": -1.93, "HISS": -1.85, "HSE06, relaxed": -1.4}}, "correlation_energy_U_there,_the_second_electron's_level_less_the_first's_eV": {"r²SCAN": -1.28, "HSE06": -1.41, "DD-PBE0": -1.46, "HISS": -1.52, "HSE06, relaxed": -1.41}, "note_on_the_runs": "A run of rough relaxations has up to four, with the time of all and the steps of the longest.", "run_times": ["rough r²SCAN relaxations of a search, in our DFT code, 31 runs (179 to 180 atoms): 33 to 711 s each on 8 vCPUs (AMD EPYC, Intel Xeon).", "relaxations with a learned potential, and not DFT, 2 runs (179 atoms): 3 to 7 s each on one shared H100.", "r²SCAN relaxation and single point, in our DFT code, 6 runs (179 to 180 atoms): 221 to 419 s each on 8 vCPUs (AMD EPYC).", "single points in HSE06, DD-PBE0, HISS, with the search for lower states, in our DFT code, 4 runs (179 to 180 atoms): 35 to 136 s each on one H200.", "HSE06 relaxation and single point, in our DFT code, 4 runs (179 to 180 atoms): 19 to 55 s each on one H200.", "rough r²SCAN relaxations of a search, in our DFT code, 2 runs (179 atoms): 375 to 439 s each on 4 vCPUs (AMD EPYC, Intel Xeon).", "the molecule O₂ in each method, in our DFT code (2 atoms): 46 s on one H200.", "r²SCAN force constants by finite differences, in our DFT code (180 atoms): 306 s on 8 vCPUs (AMD EPYC).", "single points in r²SCAN, HSE06, DD-PBE0, HISS, with the search for lower states, in our DFT code (180 atoms): 117 s on one H200.", "single points in HSE06, with the search for lower states, in our DFT code (180 atoms): 35 s on one H200."]}